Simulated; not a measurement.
{"formula": "HoFeO3", "space_group": "Pnma", "property": "relaxed structure and ground state", "method": {"name": "PBE", "program": "our DFT code", "in_general": "The crystal is relaxed with density functional theory in our DFT code, a plane-wave PAW code, using PBE, a GGA functional, with spin. DFT starts from a learned potential's guess (PET-MAD or PET-OMat) where that lies near the starting structure, and from the starting structure too where the guess goes far. A few collinear magnetic orders are tried wherever a moment survives, and the relaxation keeps the starting symmetry unless such an order lowers it. All this is at 0 K, for perfectly ordered crystals, without zero-point energy, spin–orbit coupling, a Hubbard U or long-range dispersion forces.", "caveats": ["Holding 4f in the core can leave false steps in formation energy against La and Lu, which keep it in the valence. We haven't measured them in PBE. A frozen 4f shell overstates the lanthanides' contraction. In our r²SCAN tests against measured cells, insulators' volumes were typically 2% too large with Pr or Nd and 1 to 2% too small with Dy to Tm, against 0.5% too large with Y, La or Lu.", "Our PAW files hold the 4f electrons of Ho in the core, as those of a trivalent ion, so its 4f moments and levels are left out unless a method treats that shell by name."]}, "notes": ["Ho is calculated as trivalent, with its 4f electrons held in the core, so their moment and levels are left out. Its PAW file is pslibrary's, regenerated by Quantum ESPRESSO 7.5's atomic code with an added f projector that was set by agreement with VASP.", "Holding 4f in the core can leave false steps in formation energy against La and Lu, which keep it in the valence. We haven't measured them in PBE. A frozen 4f shell overstates the lanthanides' contraction. In our r²SCAN tests against measured cells, insulators' volumes were typically 2% too large with Pr or Nd and 1 to 2% too small with Dy to Tm, against 0.5% too large with Y, La or Lu."], "values": {"volume_Å3_per_atom": 11.31, "density_g_per_cm3": 7.89, "formation_energy_eV_per_atom": -2.432, "band_gap_eV": 0.56, "least_direct_gap_eV": 0.56, "magnetic_order_without_4f_moments": "antiferromagnetic", "net_spin_moment_without_4f_moments_μB_per_formula_unit": 0.0, "largest_atomic_spin_moment_without_4f_moments_μB": 3.53}, "structure": {"cell": {"a": 5.644, "b": 7.623, "c": 5.26}, "sites": [["Ho", "4c", 0.074, 0.25, 0.4784], ["Fe", "4a", 0, 0, 0], ["O", "4c", 0.4578, 0.25, 0.6171], ["O", "8d", 0.1929, 0.5596, 0.6922]], "relaxed_in": "PBE", "starting_structure": "a measured one from the Crystallography Open Database", "before_relaxation": {"space_group": "Pnma", "cell": {"a": 5.591, "b": 7.602, "c": 5.278}, "sites": [["Ho", "4c", 0.068, 0.25, 0.4822], ["Fe", "4a", 0, 0, 0], ["O", "4c", 0.4605, 0.25, 0.6091], ["O", "8d", 0.1948, 0.556, 0.6924]]}}, "measured": ["Measured at an unlisted temperature: a = 5.591 Å, b = 7.602 Å and c = 5.278 Å (Marezio et al., Acta Crystallographica B 26, 2008, 1970; COD 2107086). The relaxed volume is 0.9% larger. In the measured cell, the relaxed fractional coordinates put every atom within 0.05 Å of its measured place."], "notes_on_the_results": {"notes": ["Relaxed HoFeO₃: space group Pnma, 20 atoms in the primitive cell, 11.31 Å³ per atom, 7.89 g/cm³", "Neighbours: Ho has 8 O at 2.23 to 2.70 Å [1 more O at 3.20 Å]. Fe has 6 O (2 at 2.00, 2 at 2.02 and 2 at 2.06 Å) [FeO₆ octahedron]. O1 has 2 Fe at 2.02 Å (142° apart) and 2 Ho at 2.23 and 2.29 Å. O2 has 2 Fe at 2.00 and 2.06 Å (144° apart) and 3 Ho (1 at 2.28, 1 at 2.47 and 1 at 2.70 Å). The shortest Ho–Fe distance is 3.07 Å, Ho–Ho 3.71 Å and Fe–Fe 3.81 Å.", "Formation energy: −2.432 eV per atom, from hcp Ho (space group P6_3/mmc), ferromagnetic bcc Fe (space group Im-3m) and O₂ molecules.", "Magnetism: antiferromagnetic, with no net moment. Spins are opposed in all of the Fe–Fe pairs at 3.81 Å and in all at 3.86 Å. The spins form alternating (110) layers, 2.3 Å apart. The pairs that O bridges at over 140° are Fe–O–Fe at 3.81 Å (142°) and 3.86 Å (144°), all opposed. The moments within atomic spheres, whose radii are about 0.4 of each atom's shortest bond and so grow with it, are Fe ±3.53 μB. Ho's 4f moment is left out, since its 4f electrons are held in the core.", "This is the lowest state found from 30 collinear starts. On one structure close to the final one, rougher runs with fewer k-points give the states these energies in meV per Fe, by the share of Fe–Fe pairs that are opposed: this order (all at 3.81 Å and all at 3.86 Å), −242; none at 3.81 Å and all at 3.86 Å, −150; half at 3.81 Å and half at 3.86 Å, −88; none at 3.81 Å and half at 3.86 Å, −65; parallel, 0. With each relaxed and with the full k-points, this state lies 180 meV per Fe below parallel spins. The list leaves out further states, from −54 up. In the list, the states at −150, −88, −65 and 0 are metals.", "Band gap (PBE): 0.56 eV, direct, at the zone-boundary point k = (0, 0.5, 0.5). Here k is in the reciprocal axes of the conventional cell."]}, "run_times": {"this_calculation": ["The learned potential PET-OMat, first guess at the structure, which DFT may not use (20 atoms): 7 s on 4 vCPUs (AMD EPYC).", "Our DFT code, PBE single point, 22 runs (20 atoms): from 10 s (90 k-points, light settings) to 35 s (90 k-points, spin-polarised, light settings) on 4 vCPUs, summing to 7.5 min.", "Our DFT code, PBE single point, 19 runs (spin-polarised): from 12 s to 54 s (both of those: 40 atoms, 48 k-points, light settings) on 16 vCPUs, summing to 6.9 min.", "Our DFT code, PBE relaxation, 5 runs (20 atoms, spin-polarised): from 46 s (90 k-points, 8 steps) to 3.7 min (180 k-points, 12 steps) on 16 vCPUs, summing to 11 min.", "Our DFT code, PBE single point with band energies, 2 runs (20 atoms, 180 k-points, spin-polarised): 14 s (bands at 29 k-points) and 22 s (bands at 166 k-points) on 16 vCPUs (AMD EPYC).", "Together these used 5.4 vCPU-hours."]}}